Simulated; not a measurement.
{"formula": "C7H8MnO7", "space_group": "P3_221", "property": "altermagnetism and spin splitting", "method": {"name": "r²SCAN+rVV10", "program": "dft", "known_error": "Its classing of a given order agreed with a second analysis for all 137 antiferromagnets in our tests, so it is as sure as the calculated order and structure."}, "notes": ["These values belong to the calculated collinear order, which may well not be the real one, and another order would have others.", "The remaining notes are on the crystal's structure and ground state.", "Without a U, the gap in r²SCAN+rVV10 of a compound with moments on an open d shell can be several times too narrow.", "r²SCAN+rVV10 can choose the wrong magnetic order, or give one to a crystal that really has none."], "structure": {"cell": {"a": 9.017, "c": 10.733}, "sites": [["Mn", "3a", 0.0305, 0, "2/3"], ["H", "6c", 0.0734, 0.4736, 0.6394], ["H", "6c", 0.128, 0.7492, 0.5506], ["H", "6c", 0.1835, 0.7967, 0.3609], ["H", "6c", 0.3024, 0.736, 0.4178], ["C", "3b", 0.2587, 0, "1/6"], ["C", "3b", 0.4221, 0, "1/6"], ["C", "3b", 0.7297, 0, "1/6"], ["C", "6c", 0.0411, 0.5185, 0.7233], ["C", "6c", 0.0448, 0.6741, 0.725], ["O", "3b", 0.8765, 0, "1/6"], ["O", "6c", 0.0551, 0.2196, 0.9295], ["O", "6c", 0.088, 0.7837, 0.6274], ["O", "6c", 0.1869, 0.7158, 0.421]], "relaxed_in": "r²SCAN+rVV10", "starting_structure": "a measured one from the Crystallography Open Database"}, "values": {"is_altermagnet": false, "largest_spin_moment_within_a_sphere_μB": 4.09}, "ground_state": {"method": "r²SCAN+rVV10", "program": "dft", "energy_above_hull_meV_per_atom": 163, "magnetic_order": "antiferromagnetic"}, "notes_on_the_results": {"notes": ["In the calculated order, spins are opposed in all of the Mn–Mn pairs at 3.61 Å. The real crystal's pattern can be another.", "It isn't an altermagnet, since a translation takes one spin's atoms to the other's, which makes the two spins' bands the same at every k-point. None of the orders that were searched is one."]}}